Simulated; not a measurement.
{"formula": "SrNiF6", "space_group": "R-3", "property": "orbital make-up of the electronic states", "method": {"name": "r²SCAN+U (U = 2.4 eV on Ni), with Löwdin's projections of the states", "program": "our DFT code", "known_error": "In our tests on eleven compounds of Cr to Ni, VASP's U, which acts on other orbitals than our DFT code's, gave the d states 1 to 9 points more of the valence edge, in one made the lowest empty state another band's, and moved the d states' centre up by up to 0.4 eV and the anion's p down by up to 0.6 in the five where those were compared, while another choice of orbitals often changes a share by 10 to 60% of itself."}, "notes": ["Our DFT code projects the states on free atoms' orbitals, made orthogonal by Löwdin's method, and our own script averages over energy, so counts and shares are approximate.", "A shell's centre is the mean energy of the middle 80% of its filled states, over all its element's atoms, and its marks are the means around their 10% and 90% points. Its count includes its share of the bonds, so a formally empty shell has one too.", "What a shell has below the lowest energy that is counted, as in the 2s bands of N, O and F, is left out, so its count can be short.", "Energies are from the valence-band top, and states are counted down to −12 eV. A shell may have gaps between its marks, so its centre is a mean and needn't be a level. Weight in a distant band can pull a mark far out, and the centre too.", "The U lowers the filled states of the shell that it acts on and raises the empty ones, so these figures depend on its size.", "The shares of the highest filled and the lowest empty state are means over any states that are degenerate with them. Those within 0.3 eV can differ, since a flatter band nearby can outweigh that state.", "The rest of the states lies in shells that aren't named, such as most elements' outer s, or in no orbital, as between the atoms. Most metals' empty p shells aren't projected on, so their neighbours' counts and shares take in part of that weight.", "The empty d shell of Sr is projected on for the shares, and not for the counts.", "The d shell of Sr is wide enough to take in part of the neighbours' states, so its weight in the filled states can be too high.", "The remaining notes are on the crystal's structure and ground state.", "In a compound of low-spin Fe, Co or Ni without moments, the gap in r²SCAN+U can be too wide as well as too narrow."], "caution": "The crystal's structure or ground state is in some doubt; see the notes after the results.", "structure": {"cell": {"a": 5.109, "c": 14.239}, "sites": [["Sr", "3a", 0, 0, 0], ["Ni", "3b", 0, 0, 0.5], ["F", "18f", -0.0615, 0.2464, 0.5724]], "relaxed_in": "r²SCAN+U (U = 2.4 eV on Ni)", "starting_structure": "a guess, made by putting other elements into a structure that a learned potential had relaxed, and scaling its cell"}, "values": {"filled_shells": {"Ni 3d": {"electrons_per_atom": 7.7, "centre_eV": -3.41, "lower_mark_eV": -4.4, "upper_mark_eV": -0.4}, "F 2p": {"electrons_per_atom": 5.6, "centre_eV": -1.53, "lower_mark_eV": -4.1, "upper_mark_eV": -0.2}}, "shares_within_0.3_eV_of_the_valence_band_top_percent": {"F 2p": 89, "Ni 3d": 11, "the rest": 1}, "shares_within_0.3_eV_of_the_conduction_band_bottom_percent": {"Ni 3d": 53, "F 2p": 43, "Sr 4d": 1, "the rest": 3}, "shares_of_the_highest_filled_state_percent": {"F 2p": 85, "Ni 3d": 15}, "shares_of_the_lowest_empty_state_percent": {"Ni 3d": 55, "F 2p": 39, "Sr 4d": 3, "the rest": 3}}, "ground_state": {"method": "r²SCAN+U", "program": "our DFT code", "energy_above_hull_meV_per_atom": 35, "magnetic_order": "none"}, "notes_on_the_results": {"notes": ["The remaining notes are on the crystal's structure and ground state.", "The crystal's relaxation moved far from the starting structure.", "The crystal lies 35 meV per atom above another structure of this formula, a measured one (COD 1541846) in space group R-3m."]}, "run_times": {"this_property": ["Our DFT code, r²SCAN+U single point with density of states, 2 runs (8 atoms, 6×6×6 k-mesh, 13×13×13 k-mesh for the density of states): 19 to 25 s each on 16 vCPUs (Intel Xeon).", "Of these, the runs added for the analysis of the shells (methods run: r²SCAN+U) used 5.1 vCPU-minutes.", "Of these, the runs added for the analysis of the band edges (methods run: r²SCAN+U) used 6.7 vCPU-minutes.", "A calculation may also rest on runs that weren't added for it."]}}